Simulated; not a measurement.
{"reaction": "Ge(dmap)2 + H2O → Ge(OH)(dmap) + Hdmap", "what": "Exchange of dmap in bis(1-dimethylamino-2-propoxo)germanium with H2O, in the gas", "ligands": {"dmap": "1-dimethylamino-2-propoxo", "OH": "hydroxo"}, "about": "Each species is calculated as one uncharged molecule in vacuum, in its lowest form found, whatever its form in a real solid, liquid or vapour. Molecules are chosen to fill series, and some have never been made.", "series": ["Exchange of dmap in M(dmap)2 with H2O, in the gas", "Exchange of X in GeX2 with H2O, in the gas"], "method": {"program": "The DFT code, in Gaussian basis sets, with all electrons and scalar relativity (X2C).", "structures": "Shapes, conformers and spins were searched with the learned potential OrbMol-v2. The lowest few of each spin were then relaxed in PBE0-D3(BJ), which also gave the harmonic vibrations. That used x2c-TZVPPall on C and H, and the energies' basis on other atoms.", "energies": "Single points on those structures, each with a search for lower electronic states, in x2c-TZVPPall (quadruple zeta from K on) with added diffuse functions, and with no counterpoise correction. Open shells are unrestricted, and so is a singlet where that lowers it. Each species has the spin that is lowest in ωB97M-V, which is the main method. ωB97M(2) is a double hybrid.", "CCSD(T)": "On restricted Hartree–Fock orbitals, in x2c-TZVPPall, plus MP2's change on going to x2c-QZVPPall with added diffuse functions. Hf to Hg instead have cc-pwCVTZ-PP and cc-pwCVQZ-PP, with core potentials. The valence is correlated, with any shells just under it, and the rest is frozen. It isn't extrapolated to a complete basis.", "thermal_terms": "An ideal gas at 1 bar, of rigid rotors with PBE0-D3(BJ)'s unscaled harmonic vibrations. The entropy of modes under about 100 cm⁻¹ is damped by Grimme's formula. Only one conformer counts, so entropies and free energies of floppy molecules are rough. All the methods share these terms, and the spin–orbit shift.", "charges_and_bond_orders": "Intrinsic charges and spin populations come from the DFT code's own form of intrinsic atomic orbitals, and bond orders are Wiberg–Mayer indices in similar orbitals.", "spin_orbit_coupling": "Only degenerate radicals' first-order lowering is counted, from their PBE0 orbitals, or for a free atom from the DFT code's built-in PBE atom."}, "check_against_measurements": "This reaction counts as unchecked, as the check had too few cases like it. On 30 measured exchange enthalpies (nearly all the mean, per ligand, of replacing all of a centre's halides, methyls or hydrides with HF or water), ωB97M-V is off by a mean of 5 kJ/mol (11%), and passes the marks that were set beforehand.", "check_of_the_search": "Of 139 random reactions that were searched again, with 2.5 times the effort and other random starts, 0 of 263 species and 2 of 32 saddles came out over 4 kJ/mol lower. The largest fall in a barrier was 41 kJ/mol (13%). The reaction enthalpies moved by a mean of 0.1 kJ/mol (0.04%). That leaves out 1 whose repeat hadn't ended.", "products_less_reactants": {"enthalpy_at_298_K_kJ_per_mol": {"ωB97M-V": 26.8, "PBE0-D3(BJ)": 24.6, "r²SCAN-D4": 25.6, "ωB97M(2)": 26.5, "CCSD(T)": 27.7}, "agreement": "The 5 values agree on its sign. They span 3 kJ/mol, or 12% of ωB97M-V's.", "its_parts_kJ_per_mol": {"ωB97M-V electronic energy": 24.4, "spin–orbit shift": 0.0, "PBE0-D3(BJ) zero-point energy": 7.3, "heating to 298 K": -4.8}, "PBE0-D3(BJ)_entropy_at_298_K_J_per_mol_K": 53, "ωB97M-V_Gibbs_energy_at_1_bar_kJ_per_mol": {"298 K": 11, "500 K": -1, "700 K": -13}, "D3(BJ)_dispersion's_part_of_PBE0's_value_kJ_per_mol": 18.1}, "barrier": {"path": "One step, in the reactant's spin, in which one molecule of the co-reactant binds to the centre, and passes a hydrogen to the leaving ligand's donor atom. No other mechanism was searched, and one may be faster. Any complex of the two reactants isn't calculated here. Where a Lewis acid meets a base such as NH3 or H2O, the barrier from their complex can be higher by 100 kJ/mol or more.", "search": "It's the lowest found in 24 tries with the learned potential OrbMol-v2, refined in PBE0-D3(BJ). Only the potential's own saddle, which lies close by, was followed downhill to both sides.", "check_against_measurements": "This kind of step is unchecked, as the check had no such case. A check on 9 measured activation energies (of β-hydride elimination from alkyls of B, Al and Ga, and of the decay of SiH4, Si2H6 and GeH4) missed its marks, as only 5 gave a saddle in PBE0. With ωB97M-V added for such saddles, 9 of the same cases give one, and ωB97M-V is off by a mean of 10 kJ/mol (6.3%), and most on Si2H6, whose saddle lies under its products. Its changes between like molecules are 83% off, and too few are clear for a verdict.", "from_the_separate_reactants_to_the_saddle_without_tunnelling": {"enthalpy_at_298_K_kJ_per_mol": {"ωB97M-V": 56.1, "PBE0-D3(BJ)": 46.1, "r²SCAN-D4": 44.7, "ωB97M(2)": 61.2, "CCSD(T)": 62.6}, "agreement": "The 5 values agree on its sign. They span 18 kJ/mol, or 32% of ωB97M-V's.", "its_parts_kJ_per_mol": {"ωB97M-V electronic energy": 61.9, "spin–orbit shift": 0.0, "PBE0-D3(BJ) zero-point energy": -0.5, "heating to 298 K": -5.3}, "PBE0-D3(BJ)_entropy_at_298_K_J_per_mol_K": -149, "ωB97M-V_Gibbs_energy_at_1_bar_kJ_per_mol": {"298 K": 100, "500 K": 133, "700 K": 165}, "D3(BJ)_dispersion's_part_of_PBE0's_value_kJ_per_mol": -3.5}, "saddle_in_PBE0-D3(BJ)": {"imaginary_wavenumber_cm⁻¹": 872, "breaking": [{"bond": "O–H", "length_Å": 1.279, "order": 0.36}, {"bond": "Ge–O", "length_Å": 2.119, "order": 0.41}], "forming": [{"bond": "O–H", "length_Å": 1.149, "order": 0.47}, {"bond": "Ge–O", "length_Å": 1.972, "order": 0.57}], "moving_hydrogen's_intrinsic_charge_e": 0.36, "centre's_intrinsic_charge_e": 0.79, "atoms_Å": "Ge 0.000 0.000 0.000; O 0.629 1.015 -1.355; C 1.521 2.083 -1.512; C 0.895 3.389 -1.052; C 2.870 1.901 -0.820; N 3.492 0.599 -1.004; C 4.783 0.563 -0.350; C 3.593 0.207 -2.394; H 1.707 2.163 -2.591; H 1.554 4.237 -1.250; H -0.046 3.550 -1.579; H 0.693 3.344 0.020; H 2.746 2.058 0.255; H 3.534 2.702 -1.193; H 5.209 -0.438 -0.427; H 4.667 0.807 0.707; H 5.495 1.279 -0.792; H 4.178 0.927 -2.989; H 2.598 0.116 -2.827; H 4.083 -0.765 -2.458; O 0.725 1.170 1.611; C -0.060 1.279 2.777; C 0.782 1.787 3.928; C -1.205 2.229 2.467; N -2.022 1.768 1.365; C -2.962 0.746 1.761; C -2.683 2.847 0.671; H -0.466 0.293 3.045; H 1.196 2.769 3.689; H 1.610 1.105 4.124; H 0.186 1.872 4.839; H -1.803 2.401 3.379; H -0.760 3.187 2.186; H -3.480 0.363 0.880; H -3.716 1.124 2.473; H -2.444 -0.093 2.225; H -3.419 3.375 1.302; H -1.945 3.571 0.324; H -3.208 2.454 -0.201; O 1.723 -0.680 0.677; H 1.447 0.288 1.465; H 2.424 -0.382 0.044"}}, "rates": {"method": "Transition-state theory for this one path, with no tunnelling or recrossing, for a free precursor molecule in 100 Pa of the co-reactant. It's capped where the step or its reverse would outrun the collisions of hard spheres 5 Å across. Where the two bind by over about 90 kJ/mol, most of the precursor can be held as their complex, and reacts more slowly than this. It's the forward rate alone, in the high-pressure limit, so a small molecule at a reactor's pressure can be far slower, and a surface far faster. The rates aren't checked against measurements, and an error of 10 kJ/mol changes one 8-fold at 300 °C. The methods share their entropies, whose error can be tenfold too, and isn't in the spread.", "200 °C": {"log10_of_the_rate_per_s": {"ωB97M-V": -4.2, "PBE0-D3(BJ)": -3.1, "r²SCAN-D4": -2.9, "ωB97M(2)": -4.7, "CCSD(T)": -4.9}, "spread_across_methods_in_powers_of_ten": 2.0, "in_ωB97M-V": {"set_by": "the saddle", "ΔH_kJ_per_mol": 55, "log10_of_the_prefactor_of_exp(−ΔH/RT)_per_s": 1.9}}, "300 °C": {"log10_of_the_rate_per_s": {"ωB97M-V": -3.1, "PBE0-D3(BJ)": -2.2, "r²SCAN-D4": -2.1, "ωB97M(2)": -3.6, "CCSD(T)": -3.7}, "spread_across_methods_in_powers_of_ten": 1.6, "in_ωB97M-V": {"set_by": "the saddle", "ΔH_kJ_per_mol": 55, "log10_of_the_prefactor_of_exp(−ΔH/RT)_per_s": 1.9}}, "400 °C": {"log10_of_the_rate_per_s": {"ωB97M-V": -2.3, "PBE0-D3(BJ)": -1.6, "r²SCAN-D4": -1.5, "ωB97M(2)": -2.7, "CCSD(T)": -2.8}, "spread_across_methods_in_powers_of_ten": 1.4, "in_ωB97M-V": {"set_by": "the saddle", "ΔH_kJ_per_mol": 55, "log10_of_the_prefactor_of_exp(−ΔH/RT)_per_s": 1.9}}}, "species": [{"species": "Ge(dmap)2", "name": "bis(1-dimethylamino-2-propoxo)germanium", "formula": "C10H24GeN2O2", "spin": "singlet", "spins_tried": ["singlet", "triplet"], "starts_relaxed": {"by the learned potential": 38, "by DFT, until clearly higher": 5}, "in_PBE0-D3(BJ)": {"bonds_to_the_centre": [{"ligand": "dmap", "count": 2, "binds": "by 2 of its 2 possible donor atoms", "distances_Å": {"Ge–O": 1.87, "Ge–N": 2.388}, "sum_of_those_bonds'_orders": 1.0, "ligand's_intrinsic_charge_e": -0.33}], "angles_degrees": {"N–Ge–N": [152], "N–Ge–O": [79, 83], "O–Ge–O": [99]}, "centre's_charge_e": {"intrinsic": 0.66, "Bader": 1.25}, "dipole_moment_D": 0.19, "highest_filled_level_eV": -5.4, "orbital_gap_eV": 5.21, "zero_point_energy_kJ_per_mol": 906.7, "entropy_at_298_K_J_per_mol_K": 570, "strongest_harmonic_infrared_bands_[cm⁻¹,km/mol]": [[966, 131], [1179, 203], [2939, 149], [2992, 208], [3001, 303]], "atoms_Å": "Ge 0.000 0.000 0.000; O 0.940 -1.238 1.039; C 0.892 -2.607 0.785; C 0.920 -3.383 2.088; C -0.355 -2.961 -0.016; N -0.524 -2.038 -1.129; C 0.470 -2.224 -2.171; C -1.870 -2.077 -1.671; H 1.779 -2.907 0.202; H 1.815 -3.125 2.655; H 0.924 -4.462 1.913; H 0.046 -3.130 2.693; H -0.313 -4.004 -0.364; H -1.228 -2.843 0.629; H 0.395 -3.220 -2.628; H 0.325 -1.469 -2.944; H 1.472 -2.099 -1.762; H -2.104 -3.060 -2.102; H -2.577 -1.841 -0.878; H -1.967 -1.323 -2.454; O -1.703 -0.248 0.732; C -2.072 0.310 1.954; C -2.987 -0.638 2.707; C -0.840 0.634 2.790; N 0.157 1.321 1.983; C 1.471 1.297 2.599; C -0.237 2.674 1.632; H -2.633 1.244 1.781; H -2.465 -1.574 2.917; H -3.323 -0.205 3.653; H -3.865 -0.865 2.102; H -0.389 -0.303 3.122; H -1.114 1.226 3.676; H 1.766 0.262 2.759; H 1.480 1.841 3.553; H 2.194 1.762 1.928; H -1.181 2.663 1.088; H -0.349 3.306 2.523; H 0.521 3.112 0.982"}}, {"species": "H2O", "name": "water", "formula": "H2O", "smiles": "O", "spin": "singlet"}, {"species": "Ge(OH)(dmap)", "name": "(1-dimethylamino-2-propoxo)(hydroxo)germanium", "formula": "C5H13GeNO2", "spin": "singlet", "spins_tried": ["singlet", "triplet"], "starts_relaxed": {"by the learned potential": 38, "by DFT, until clearly higher": 5}, "in_PBE0-D3(BJ)": {"bonds_to_the_centre": [{"ligand": "OH", "count": 1, "distances_Å": {"Ge–O": 1.842}, "bond_order": 0.79, "relaxed_force_constant_N_per_m": 259, "ligand's_intrinsic_charge_e": -0.49}, {"ligand": "dmap", "count": 1, "binds": "by 2 of its 2 possible donor atoms", "distances_Å": {"Ge–O": 1.827, "Ge–N": 2.208}, "sum_of_those_bonds'_orders": 1.2, "ligand's_intrinsic_charge_e": -0.23}], "angles_degrees": {"N–Ge–O": [81, 88], "O–Ge–O": [98]}, "centre's_charge_e": {"intrinsic": 0.71, "Bader": 1.24}, "dipole_moment_D": 4.2, "highest_filled_level_eV": -6.25, "orbital_gap_eV": 5.91, "zero_point_energy_kJ_per_mol": 491.2, "entropy_at_298_K_J_per_mol_K": 433, "strongest_harmonic_infrared_bands_[cm⁻¹,km/mol]": [[584, 89], [851, 103], [1171, 77], [2962, 59], [3029, 135]], "atoms_Å": "Ge 0.000 0.000 0.000; O 0.048 -0.628 -1.731; H -0.309 0.026 -2.332; O -0.254 -1.597 0.850; C 0.737 -2.584 0.800; C 0.203 -3.870 0.203; C 1.936 -2.079 -0.006; N 2.104 -0.638 0.203; C 2.982 -0.048 -0.799; C 2.558 -0.327 1.555; H 1.065 -2.793 1.830; H -0.149 -3.686 -0.813; H -0.635 -4.234 0.798; H 0.972 -4.647 0.179; H 2.854 -2.617 0.265; H 1.742 -2.221 -1.069; H 3.992 -0.466 -0.733; H 2.566 -0.243 -1.786; H 3.038 1.030 -0.643; H 3.544 -0.764 1.746; H 2.619 0.754 1.675; H 1.845 -0.717 2.279"}}, {"species": "Hdmap", "name": "1-dimethylamino-2-propanol", "formula": "C5H13NO", "smiles": "C[C@H](O)CN(C)C", "spin": "singlet"}], "run_times": ["search over shapes, conformers and spins, with the learned potential OrbMol-v2, 4 runs (3 to 39 atoms): 13 to 553 s each on 4 vCPUs (AMD EPYC).", "PBE0-D3(BJ) relaxations and vibrations, in the DFT code (39 atoms): 964 s on 16 vCPUs (AMD EPYC).", "single points in four functionals, with PBE0's charges and bond orders, in the DFT code, 2 runs (39 to 42 atoms): 286 to 315 s each on 16 vCPUs (AMD EPYC).", "PBE0-D3(BJ) relaxations and vibrations, in the DFT code (3 atoms): 7 s on 4 vCPUs (AMD EPYC).", "single points in four functionals, with PBE0's charges and bond orders, in the DFT code (3 atoms): 13 s on 4 vCPUs (AMD EPYC).", "PBE0-D3(BJ) relaxations and vibrations, in the DFT code, 2 runs (20 to 22 atoms): 37 to 425 s each on 8 vCPUs (AMD EPYC).", "single points in four functionals, with PBE0's charges and bond orders, in the DFT code, 2 runs (20 to 22 atoms): 79 to 159 s each on 8 vCPUs (AMD EPYC).", "CCSD(T) in a triple-zeta basis, and MP2 in a quadruple-zeta one, in the DFT code, 2 runs (39 to 42 atoms): 128 to 173 s each on one H200.", "CCSD(T) in a triple-zeta basis, and MP2 in a quadruple-zeta one, in the DFT code (3 atoms): 3 s on 4 vCPUs (AMD EPYC).", "CCSD(T) in a triple-zeta basis, and MP2 in a quadruple-zeta one, in the DFT code (22 atoms): 491 s on 32 vCPUs (AMD EPYC).", "CCSD(T) in a triple-zeta basis, and MP2 in a quadruple-zeta one, in the DFT code (20 atoms): 149 s on 16 vCPUs (AMD EPYC).", "search for the saddle point, with the learned potential OrbMol-v2 (42 atoms): 1,239 s on 4 vCPUs (AMD EPYC).", "PBE0-D3(BJ) saddle search and vibrations, in the DFT code (42 atoms): 568 s on 16 vCPUs (AMD EPYC)."]}